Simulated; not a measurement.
{"material": "amorphous Y₂O₃", "defect": "H in place of O", "method": "These results are calculated by density functional theory, in the hybrid HSE06 unless a key names another functional. The film is modelled by 6 periodic cells, with no surface, which were chosen from 12 for a low energy and a wide gap. First the learned potential PET-MAD-S 1.6 quenched them from the melt at about 600 K/ps, with springs to keep hot anions from pairing. r²SCAN then aged each by keeping whichever of over 100 local disturbances lowered it, and r²SCAN+rVV10 relaxed it to zero stress. Plain r²SCAN then relaxed its atoms once more. Each site is a random O atom of a cell. The film only relaxes about the defect, and isn't melted or annealed with it, so an impurity that was there during growth may be bonded otherwise. Our plane-wave PAW DFT code relaxed each charge at fixed volume and spin, first in r²SCAN (500 eV) from distorted starts and from the neighbouring charges' structures, and then in HSE06 (450 eV) from the best of those, at the k-point (¼, ¼, ¼), with Γ too for the band edges. Spin–orbit coupling and zero-point motion are left out. Charged cells have Kumagai and Oba's correction, and vertical levels that of Gake et al., both in our own code, with the film's dielectric constants from perturbation theory in r²SCAN, at Γ in one to three of its cells.", "known_error": "In our tests, mostly on vacancies, H and main-group guests in oxides and nitrides, a site's thermodynamic level in HSE06 moved by 0.05 eV in VASP at the same structures (root mean square), by 0.2 in a cell four times as large, and by 0.2 with 60% more starts, which moved a mean of six sites by 0.1. Most hardly moved, and a few by 1 eV or more. Those starts moved HSE06's vertical levels by 0.4 eV, and formation energies in both HSE06 and r²SCAN by 0.2, apart from two sites in Si₃N₄. Where we compared them, HSE06's gaps of such cells lay from about 1.5 eV under measured ones (SiO₂ and AlN) to about 1 over (Nb₂O₅), so whether a level near an edge is in a real film's gap isn't settled.", "check_against_measurements": "In HSE06, eleven vertical levels in amorphous oxides were 0.9 eV from measured absorption, photoemission and detrapping energies (root mean square), which misses our bar of 0.6, though an absorption also has the attraction that these leave out. The error in a change was 1.2 eV, against 2.1 for predicting none. HSE06's thermodynamic levels in two silicate glasses failed against redox potentials in melts: under 80% of pairs were in order, and changes were worse than predicting none. A melt compensates each charge and these cells don't, and the errors follow the defect's charge, by about 1 eV for each unit.", "definitions": "A level is the Fermi level at which two relaxed charges are equal in energy, whatever barrier lies between them. A vertical level keeps the atoms of its first charge, and has no attraction between electron and hole. Each method's edges are its own highest filled and lowest empty levels of the same cell with nothing added. They can be tail states, and they and the film's own traps can lie on the miscoordinated atoms that a fast quench leaves. U is the level at which a charge gains an electron less that at which it loses one. It is given only at sites where every carrier is on or beside the defect, so its mean needn't be the difference of the mean levels. A carrier counts as spread if under about half of it lies in a sphere of 15 atoms' volume. So small a cell can't hold a shallow, hydrogen-like state. A state with no unpaired electron is spin-restricted. Each method has its own state of each charge, which is the lowest that it found, except that one with a spread carrier has to be 0.7 eV lower to count, and one with a carrier trapped elsewhere 0.5 eV. Charges that weren't tried can be lower, as the film itself can trap further carriers. A bond is any contact within 0.45 Å of the covalent radii's sum that no third atom bridges at over 80°. Formation energies have the Fermi level at the method's own valence edge, and exchange atoms with H₂ molecules and O₂ molecules. They leave out what the glass itself gained, where undoing the defect shows a gain.", "charges_tried": ["+1", "0", "−1"], "sites": 6, "levels": [{"charges": "+1/0", "above_valence_edge_in_hse06_ev": {"mean": 4.53, "standard_deviation": 0.28, "sites": 6}, "below_conduction_edge_in_hse06_ev": {"mean": 0.66, "standard_deviation": 0.22, "sites": 6}, "above_valence_edge_by_site_in_hse06_ev": [4.79, 4.46, 4.94, 4.18, 4.49, 4.33], "above_valence_edge_where_all_carriers_are_on_or_beside_the_defect_in_hse06_ev": {"mean": 4.54, "standard_deviation": 0.32, "sites": 5}, "above_valence_edge_in_r2scan_ev": {"mean": 3.73, "standard_deviation": 0.26, "sites": 6}, "notes_on_hse06": ["At 4 of the 6 sites the spin changes on the atoms beside the H, and hardly on the H itself.", "At 1 of the 6 sites a carrier lies mainly on the film's atoms beyond the defect's first neighbours at charge 0, in a trap that the film has anyway or that the defect made."]}, {"charges": "0/−1", "above_valence_edge_in_hse06_ev": {"mean": 4.74, "standard_deviation": 0.37, "sites": 6}, "below_conduction_edge_in_hse06_ev": {"mean": 0.46, "standard_deviation": 0.3, "sites": 6}, "above_valence_edge_by_site_in_hse06_ev": [5.17, 4.65, 5.12, 4.18, 4.74, 4.56], "above_valence_edge_where_all_carriers_are_on_or_beside_the_defect_in_hse06_ev": {"mean": 4.74, "standard_deviation": 0.41, "sites": 5}, "above_valence_edge_in_r2scan_ev": {"mean": 3.86, "standard_deviation": 0.26, "sites": 6}, "notes_on_hse06": ["At 4 of the 6 sites the spin changes on the atoms beside the H, and hardly on the H itself.", "At 1 of the 6 sites a carrier lies mainly on the film's atoms beyond the defect's first neighbours at charge 0 and −1, in a trap that the film has anyway or that the defect made."]}], "vertical_levels": [{"from_charge": "+1", "to_charge": "0", "above_valence_edge_in_hse06_ev": {"mean": 5.51, "standard_deviation": 0.26, "sites": 2}, "below_conduction_edge_in_hse06_ev": {"mean": -0.26, "standard_deviation": 0.05, "sites": 2}, "above_valence_edge_by_site_in_hse06_ev": [5.7, null, null, null, null, 5.32], "notes_on_hse06": ["At 2 of the 6 sites it lies within the conduction band.", "At 4 of the 6 sites there is no value, as a carrier lay away from the defect, the orbital nearest the gap wasn't the defect's, the changed state wasn't found on it, or a calculation failed. The mean leaves such sites out."]}, {"from_charge": "0", "to_charge": "+1", "above_valence_edge_in_hse06_ev": {"mean": 3.28, "standard_deviation": 0.55, "sites": 5}, "below_conduction_edge_in_hse06_ev": {"mean": 1.95, "standard_deviation": 0.47, "sites": 5}, "above_valence_edge_by_site_in_hse06_ev": [3.72, 3.26, 3.87, 2.48, null, 3.08], "notes_on_hse06": ["At 1 of the 6 sites there is no value, as a carrier lay away from the defect, the orbital nearest the gap wasn't the defect's, the changed state wasn't found on it, or a calculation failed. The mean leaves such sites out."]}, {"from_charge": "0", "to_charge": "−1", "above_valence_edge_in_hse06_ev": {"mean": 5.21, "standard_deviation": 0.38, "sites": 2}, "below_conduction_edge_in_hse06_ev": {"mean": -0.08, "standard_deviation": 0.41, "sites": 2}, "above_valence_edge_by_site_in_hse06_ev": [null, null, null, 4.94, null, 5.48], "notes_on_hse06": ["At 4 of the 6 sites there is no value, as a carrier lay away from the defect, the orbital nearest the gap wasn't the defect's, the changed state wasn't found on it, or a calculation failed. The mean leaves such sites out.", "At 1 of the 6 sites it lies within the conduction band."]}, {"from_charge": "−1", "to_charge": "0", "above_valence_edge_in_hse06_ev": {"mean": 3.71, "standard_deviation": 0.33, "sites": 5}, "below_conduction_edge_in_hse06_ev": {"mean": 1.53, "standard_deviation": 0.22, "sites": 5}, "above_valence_edge_by_site_in_hse06_ev": [4.12, 3.55, 3.99, 3.39, null, 3.49], "notes_on_hse06": ["At 1 of the 6 sites there is no value, as a carrier lay away from the defect, the orbital nearest the gap wasn't the defect's, the changed state wasn't found on it, or a calculation failed. The mean leaves such sites out."]}], "u_by_charge_in_hse06_ev": {"0": {"mean": 0.2, "standard_deviation": 0.14, "sites": 5}}, "states_in_hse06": [{"charge": "+1", "sites_where_it_is_the_lowest_of_the_charges_tried_somewhere_in_the_gap": 6, "sites_by_unpaired_electrons": {"0": 6}, "bonds_of_the_added_H": {"Y": {"mean_number": 3.0, "mean_length_angstrom": 2.36}}, "formation_energy_in_hse06_ev": {"mean": 1.12, "standard_deviation": 0.5, "sites": 6}, "formation_energy_in_r2scan_ev": {"mean": 2.12, "standard_deviation": 0.46, "sites": 6}}, {"charge": "0", "sites_by_where_its_carriers_lie": {"on or beside the defect": 5, "some trapped elsewhere in the film": 1}, "sites_where_it_is_the_lowest_of_the_charges_tried_somewhere_in_the_gap": 6, "sites_by_unpaired_electrons": {"1": 6}, "sites_by_element_with_most_spin": {"Y": 6}, "the_guests_spin_and_bonds_are_of": "the 5 of these sites with no carrier elsewhere", "spin_on_the_added_H_where_the_state_has_unpaired_electrons": {"mean": 0.15, "standard_deviation": 0.04, "sites": 5}, "bonds_of_the_added_H": {"Y": {"mean_number": 4.2, "mean_length_angstrom": 2.38}}, "formation_energy_in_hse06_ev": {"mean": 5.65, "standard_deviation": 0.36, "sites": 6}, "formation_energy_in_r2scan_ev": {"mean": 5.84, "standard_deviation": 0.35, "sites": 6}}, {"charge": "−1", "sites_by_where_its_carriers_lie": {"on or beside the defect": 5, "some trapped elsewhere in the film": 1}, "sites_where_it_is_the_lowest_of_the_charges_tried_somewhere_in_the_gap": 6, "sites_by_unpaired_electrons": {"0": 5, "2": 1}, "sites_by_element_with_most_spin": {"Y": 1}, "the_guests_spin_and_bonds_are_of": "the 5 of these sites with no carrier elsewhere", "bonds_of_the_added_H": {"Y": {"mean_number": 3.6, "mean_length_angstrom": 2.23}}, "formation_energy_in_hse06_ev": {"mean": 10.39, "standard_deviation": 0.43, "sites": 6}, "formation_energy_in_r2scan_ev": {"mean": 9.7, "standard_deviation": 0.39, "sites": 6}}], "film": {"cells": 6, "atoms_in_a_cell": {"O": 63, "Y": 42}, "atoms_of_all_its_cells_by_number_of_bonds_in_r2scan": {"O": {"3": 35, "4": 296, "5": 45, "6": 2}, "Y": {"5": 39, "6": 160, "7": 53}}, "density_in_r2scan_rvv10_g_per_cm3": 5.09, "static_dielectric_constant_in_r2scan": 17.94, "electronic_dielectric_constant_in_r2scan": 3.91, "gap_in_hse06_ev": 5.2, "gap_in_r2scan_ev": 4.19, "cells_found_to_trap_one_hole_stably_with_nothing_added_in_hse06": "6 of 6", "level_of_that_hole_above_valence_edge_in_hse06_ev": {"mean": 0.88, "standard_deviation": 0.12, "sites": 6}, "cells_found_to_trap_one_electron_stably_with_nothing_added_in_hse06": "6 of 6", "level_of_that_electron_above_valence_edge_in_hse06_ev": {"mean": 4.74, "standard_deviation": 0.13, "sites": 6}}, "run_times": ["a batch of r²SCAN relaxations in our DFT code, 88 runs (105 atoms): 16 to 880 s each on 16 vCPUs (AMD EPYC).", "a batch of r²SCAN single points in our DFT code, 6 runs (105 atoms): 10 to 14 s each on 16 vCPUs (AMD EPYC).", "a batch of HSE06 relaxations in our DFT code, 33 runs (2 to 105 atoms): 13 to 1,569 s each on 16 vCPUs (AMD EPYC, Intel Xeon).", "a batch of HSE06 single points in our DFT code, 11 runs (105 atoms): 34 to 861 s each on 16 vCPUs (AMD EPYC)."]}